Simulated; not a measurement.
{"fragment": "CoCp", "formula": "CoC5H5", "abbreviations": {"Cp": "cyclopentadienyl, C5H5"}, "face": "CoSi(100)", "about": "Part of a network of reactions for the thermal atomic layer deposition of CoSi on itself. The slab was cut from the crystal at rev-vdW-DF2's lattice (a = 4.419 Å), and is 7.5 Å thick, with its lowest 50% of atoms held and Co and Si outermost. In rev-vdW-DF2 it had the lowest surface energy, by only 1 to 3%, of 29 endings of 6 low-index faces that aren't polar, each in its smallest cell, at chemical potentials midway between those of the film's equilibria with its two neighbouring solids. In rev-vdW-DF2's tests of this slab with Cl, CO and an adatom, a finer k-mesh than the energies' moved an energy of adsorption by up to 0.008 eV (0.5%), a wider cell (where the site was the same) by 0.005 eV (0.3%), and more held layers by 0.01 eV (0.7%), where the percentages are of those energies' mean size. The clean slab has no moment in rev-vdW-DF2, but r²SCAN+rVV10 has a magnetic state that is 20 meV an atom lower, which isn't used.", "method": "Plane-wave PAW DFT. rev-vdW-DF2 made the structures and vibrations, from starts that learned potentials proposed, and r²SCAN+rVV10, optB88-vdW and RPBE are single points on those structures. optB88-vdW is close kin to rev-vdW-DF2, so their agreement shows little, and RPBE has no dispersion, so it binds large fragments too weakly. A star marks what is adsorbed. Each fragment is alone in its cell on a clean face, where a film that grows is crowded and rough. Energies are electronic, with no zero-point energy unless they say so. The slab is Co48Si48, with its lowest 48 atoms held, in a cell of 1.17 nm² by 25 Å, with a dipole correction. Its k-mesh is 2×2 shifted for structures and 3×3 for energies, which are extrapolated from a Gaussian smearing of 0.2 eV. Each energy had a search for lower electronic states. rev-vdW-DF2's also tested for a magnet, and the other methods have spin only where it found one. Free molecules and solids were relaxed in rev-vdW-DF2 too, in cells and meshes of their own, and each method has one cutoff for them and the slab. Atoms count as bonded within 1.22 times the sum of their covalent radii plus 0.1 Å, and hollows of different stacking aren't told apart. Wavenumbers are with the slab held still, so by the reduced mass the stretch of a bond to one of its atoms is too low, by up to about half where that atom is much the lighter.", "search": "The learned potential PET-MAD relaxed 112 starts, which were made by docking it at random sites. It then tried 96 changes to the lowest. Another learned potential relaxed 144 more starts. DFT relaxed 4 of the proposed structures.", "known_errors": ["Against 9 binding energies of H, O and small molecules on Ru, Rh and Ir, derived from measurements, the mean absolute error was 0.33 eV (29% of the mean size) in rev-vdW-DF2, 0.49 (43%) in r²SCAN+rVV10, 0.33 (29%) in optB88-vdW and 0.29 (25%) in RPBE. In rev-vdW-DF2, all of them were too strong. RPBE's error is mostly that of NH₃ and two alkanes, which it binds too weakly or not at all. In rev-vdW-DF2, 7 differences between them of over 0.2 eV (0.61 on average) were 25% off, and 100% had the right sign. So rev-vdW-DF2 missed our pass mark (0.2 eV and 25%, with differences under 50% off and 85% right in sign). Trends between faces are barely tested. No measured case had a halogen, a precursor or a large ligand, or was on Mo or a compound.", "In all 26 whole reactions that were checked against tabulated enthalpies (of metal halides, carbonyls and RuO₄), all four methods put the way from the gaseous precursor to the film too far uphill, by a mean 1.6 to 1.9 eV a molecule (47% to 57% of the mean size). Their spread doesn't show this error, and how it's shared among the steps is unknown.", "A random 75 early fragments were searched again, about three times as hard and from another seed. In rev-vdW-DF2 that found a state over 0.1 eV lower (3% of a mean formation energy) in 6 of them, by at most 0.8 eV. The larger ones among them had had about 50 to 65 starts on PET-MAD, where later ones have 112."], "first_starts_that_became_something_else_on_PET-MAD": {"CoH(cyclo[CCHCHCHCH])*": 1}, "formation_energy_eV": {"reaction": "Co(solid) + 5 CH4(g) → Co(Cp)* + 7.5 H2(g)", "rev-vdW-DF2": 4.28, "r²SCAN+rVV10": 5.01, "optB88-vdW": 4.3, "RPBE": 5.71, "range": "1.43 eV, 30% of their mean size (0.73 eV without RPBE)", "signs": "agree"}, "in_rev-vdW-DF2": {"bonded": "Co to 3 Co and 2 Si", "bonds_to_the_slab_Å": {"Co1–Si(s)": [2.21, 2.22], "Co1–Co(s)": [2.6, 2.63, 2.75]}, "own_bonds_Å": {"Co1–C2": 2.1, "Co1–C4": 2.09, "C2–C4": 1.44, "Co1–C6": 2.07, "C4–C6": 1.42, "Co1–C8": 2.05, "C6–C8": 1.44, "Co1–C10": 2.08, "C2–C10": 1.43, "C8–C10": 1.43}, "bader_charge_e": -0.2, "bader_charges_e": {"Co1": 0.03, "C2": -0.13, "C4": -0.1, "C6": -0.1, "C8": -0.1, "C10": -0.1}, "work_function_eV": {"clean": 4.79, "with_it": 4.33}, "d_band_centre_of_the_bonded_atoms_when_clean_eV": -1.15, "largest_move_of_a_slab_atom_Å": 0.15, "wavenumbers_cm-1": "62 68 81 149 163 187 357 369 403 565 571 775 798 809 811 818 870 882 980 987 1033 1038 1098 1234 1326 1334 1390 1398 3083 3123 3131 3136 3147", "poses_and_their_eV_above_it_on_the_structures_mesh": [["Co to 3 Co and 2 Si", 0.0], ["Co to 3 Co and 2 Si", 0.09]], "structure_Å": "Co1 0.00 0.00 1.20; C2 -0.61 -1.42 2.62; H3 -1.08 -2.40 2.50; C4 -1.30 -0.17 2.83; H5 -2.38 -0.02 2.80; C6 -0.33 0.84 3.07; H7 -0.53 1.89 3.28; C8 0.97 0.23 2.99; H9 1.93 0.73 3.14; C10 0.79 -1.16 2.73; H11 1.58 -1.90 2.60; Co(s) -1.56 0.18 -0.87; Si(s) 0.64 -0.80 -0.77; Si(s) 0.04 1.91 0.08; Co(s) -0.92 -2.28 0.00; Co(s) 2.20 0.76 -0.02"}, "run_times": ["a search for a fragment's poses with the learned potential PET-MAD (107 atoms): 721 s on 16 vCPUs (AMD EPYC).", "relaxations with a learned potential, and not DFT (107 atoms): 16 s on one shared H100.", "rev-vdW-DF2 relaxation of a slab, 5 runs (96 to 107 atoms): 26 to 578 s each on 16 vCPUs (AMD EPYC).", "rev-vdW-DF2 single point on a slab, with a search for lower electronic states, 3 runs (96 to 107 atoms): 18 to 796 s each on 16 vCPUs (AMD EPYC).", "r²SCAN+rVV10 single point on a slab, with a search for lower electronic states, 2 runs (96 to 107 atoms): 173 to 225 s each on 16 vCPUs (AMD EPYC).", "optB88-vdW single point on a slab, with a search for lower electronic states, 2 runs (96 to 107 atoms): 42 to 71 s each on 16 vCPUs (AMD EPYC).", "RPBE single point on a slab, with a search for lower electronic states, 2 runs (96 to 107 atoms): 36 to 56 s each on 16 vCPUs (AMD EPYC).", "rev-vdW-DF2 force constants of an adsorbate by finite differences in the DFT code, 2 runs (107 atoms): 506 to 796 s each on 16 vCPUs (AMD EPYC)."]}